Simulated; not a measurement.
{"material": "amorphous SiO₂/largely crystalline HfO₂ with an oxide layer of Hg, at 10.9×10¹⁴ cations/cm²", "family": "thinner and thicker dipole layers between amorphous silica and largely crystalline hafnia", "design": {"dopant": "Hg", "codopant": null, "share": 50, "cations": 12}, "added_cations_1e14_per_cm2": {"Hg": 10.88}, "method": "Learned potentials made this structure. NEP89 quenched the two films, and PET-MAD relaxed them, and then, with every mass set to 25 u, melted the middle of the stack at 5000 K, held it at 3200 K for 4.5 ps, cooled it to 1400 K in 9 ps and then to 100 K, and relaxed it. r²SCAN at 500 eV (PAW, Γ point, dipole correction) then relaxed it for up to 12 steps, towards 0.12 eV/Å. Atoms tagged 0 stayed where the potentials put them, and those tagged 2 moved as one body. The undoped stacks' and crystalline oxides' values were calculated beforehand in the DFT code, with the same PAW files. A threshold shift is the vacuum step of a blank, which is the same stack with a layer of HfO₂, less this stack's. The blank's layer has as many cations as this one. What HSE06 adds to the blank is taken from a blank with eight. No cell was tested for whether bonds still join the silica to the hafnia.", "check_against_measurements": "At this dose the method failed its check. With La, Al and Y, mean shifts from the blank were 0.37 V off, where predicting no shift gives 0.29, though the three came out in the measured order. From the stack with no layer, which wasn't the check's zero, they were 0.20 V off. The measured values were interpolated or scaled from other doses, and the other elements and quantities are unchecked at this one. No measured shift was compared for Hg.", "limits": "There is no silicon channel, gate metal or fixed charge, and the layer was put at the interface by hand. The potentials have no explicit long-range electrostatics. PET-MAD's energies favour large dipoles more than r²SCAN's do, so it probably exaggerates differences between layers. The slab's free faces can set its gap. The melt's height is fixed by an assumed volume for each oxide, which the added thickness mostly repeats.", "note": "This is one small glass. Its step scatters from glass to glass by 0.6 to 1.2 V, depending on the layer, so only the mean of many is a prediction. A state's shares are as the DFT code divides it among the atoms, and another division would give other shares.", "zero_of_the_shifts": "The blank only adds HfO₂ to HfO₂, which should shift nothing, yet its vacuum step lies 0.41 ± 0.05 V from that of the stack with no layer, for an unknown cause. So the zero of these shifts is unsure by about that much, and those from the blank were mostly more negative than the measured ones.", "r2SCAN": {"vacuum_step_hafnia_less_silica_eV": -0.15, "slab_gap_eV": 1.709, "highest_filled_state_shares": {"Si": 0.0, "O": 0.9, "Hf": 0.0, "Hg": 0.09}, "lowest_empty_state_shares": {"Si": 0.01, "O": 0.43, "Hf": 0.02, "Hg": 0.55}, "threshold_shift_V": -1.694, "largest_force_left_eV_per_angstrom": 0.08, "dopants": {"Hg": {"effective_coordination_number": 2.11, "oxygen_bond_angstrom": 2.09, "share_of_its_oxygens_on_Si": 0.32, "share_of_its_oxygens_on_Hf": 0.47}}, "Si_O_Si_bridges": 45, "oxygens_on_one_Si": 6, "O_O_bonds": 1}, "structure_from_the_learned_potentials": {"cell_angstrom": [10.5, 10.5, 30.0], "elements": "Si O O O O Si O Si O O O O O O O O Si O O O O Si Si O Si Si Si Si O O O O O O O O O Si O O O Si Si O O O Si O Si Si Si Si O O Si O O O O O O O Si Si O O Si Si O Si O O Hf O O O Hf O O Hf O Hf Hf Hf O O O Hf Hf Hf O O O O O O O O O O O Hf O Hf Hf O O O Hf Hf O Hf O Hf O O O O O Hf Hf O O O O O Hf O O O O Hf Hf O Hf O O O O O O O Hf Hf O O Hg O O Hg Hg Hg O Hg Hg O Hg Hg O Hg O O O O Hg O Hg Hg", "tags": "111110011001101000000000011101110111111111001001100110110110101100000001212111111121211212121212122122221121111111212222212221112212211122221222111111111111111111111111", "positions_angstrom": [[1.62, 9.283, 11.096], [5.968, 4.016, 11.082], [8.8, 10.11, 12.818], [2.498, 7.971, 10.742], [4.158, 0.151, 10.269], [8.188, 0.898, 6.666], [1.486, 5.811, 5.017], [3.915, 0.285, 11.87], [8.195, 5.278, 11.495], [5.612, 6.841, 7.013], [10.018, 4.666, 8.276], [8.294, 3.202, 9.941], [0.197, 3.881, 10.875], [2.063, 1.444, 7.637], [8.719, 9.16, 10.257], [3.98, 1.221, 5.688], [5.26, 0.381, 6.259], [0.76, 6.857, 7.332], [5.217, 0.581, 7.859], [10.128, 4.132, 5.77], [8.543, 2.496, 6.992], [6.962, 6.324, 7.812], [1.515, 7.2, 5.926], [6.756, 0.891, 5.854], [4.861, 9.972, 8.968], [2.448, 6.362, 10.788], [9.782, 2.636, 10.393], [9.409, 1.111, 13.186], [9.312, 0.175, 5.692], [4.061, 1.813, 12.399], [7.853, 5.805, 14.225], [3.959, 5.792, 10.834], [3.102, 7.544, 6.14], [0.253, 8.744, 11.755], [3.399, 2.761, 14.855], [2.475, 10.131, 12.197], [6.248, 9.392, 9.576], [0.85, 4.372, 12.279], [1.446, 10.263, 9.826], [10.427, 1.763, 9.165], [6.795, 5.458, 9.188], [3.424, 3.044, 13.274], [1.259, 4.335, 5.73], [4.125, 8.691, 8.274], [1.694, 5.788, 9.505], [7.865, 5.227, 6.946], [2.407, 1.551, 6.006], [8.376, 7.648, 12.455], [7.626, 6.231, 12.69], [0.943, 5.465, 8.153], [9.067, 4.085, 7.025], [7.729, 9.163, 8.98], [5.057, 10.002, 12.766], [0.387, 9.993, 7.556], [9.142, 8.907, 11.798], [8.118, 1.881, 13.859], [1.448, 0.438, 5.311], [9.693, 1.686, 11.69], [4.334, 4.38, 13.061], [7.754, 7.709, 8.245], [1.973, 3.26, 12.632], [8.077, 10.421, 8.011], [7.362, 4.47, 10.359], [5.046, 5.138, 11.826], [0.643, 8.482, 5.373], [5.111, 9.277, 5.934], [0.287, 9.986, 5.933], [4.492, 8.036, 6.818], [2.027, 2.975, 5.273], [0.948, 0.635, 8.557], [1.867, 4.512, 7.233], [1.612, 5.812, 12.06], [8.426, 9.706, 23.445], [3.402, 4.384, 19.372], [4.545, 9.699, 24.931], [5.969, 2.688, 21.214], [7.38, 2.706, 19.787], [3.429, 2.662, 21.288], [3.536, 7.926, 19.354], [2.285, 6.195, 19.528], [2.708, 6.005, 17.312], [4.904, 7.951, 20.83], [0.592, 0.944, 24.542], [10.125, 0.931, 20.824], [7.311, 0.957, 23.162], [3.434, 6.174, 21.27], [0.88, 4.527, 19.064], [5.843, 0.952, 24.555], [2.227, 9.712, 19.59], [3.183, 6.19, 23.451], [8.747, 1.069, 19.377], [1.736, 9.692, 24.969], [0.774, 6.174, 20.984], [4.546, 6.194, 24.932], [2.64, 9.948, 17.32], [1.738, 6.189, 24.969], [8.701, 4.382, 19.396], [6.991, 6.206, 24.983], [1.741, 2.691, 24.968], [8.706, 6.214, 21.261], [4.596, 4.449, 22.967], [0.594, 7.942, 24.546], [4.592, 0.947, 22.97], [0.593, 4.442, 24.545], [2.2, 2.618, 19.497], [0.713, 2.746, 20.943], [4.549, 2.701, 24.924], [5.944, 6.185, 21.042], [7.395, 6.138, 19.544], [10.166, 7.934, 20.838], [7.748, 9.688, 17.431], [4.853, 0.947, 20.862], [0.188, 0.973, 14.121], [10.09, 4.478, 20.854], [9.838, 0.956, 22.958], [8.691, 2.718, 21.358], [9.843, 7.951, 22.962], [4.596, 7.942, 22.973], [9.796, 9.706, 24.916], [5.842, 4.452, 24.557], [8.429, 6.205, 23.45], [3.441, 9.714, 21.279], [7.314, 7.954, 23.165], [6.992, 2.703, 24.977], [6.988, 9.703, 24.974], [0.752, 9.655, 21.075], [4.802, 4.431, 20.843], [8.706, 9.69, 21.237], [2.065, 0.942, 23.154], [9.797, 6.2, 24.924], [5.886, 1.665, 16.077], [8.427, 2.706, 23.446], [3.182, 9.693, 23.452], [5.972, 9.716, 21.052], [7.438, 9.748, 19.541], [1.062, 7.96, 19.18], [9.84, 4.454, 22.961], [2.069, 7.941, 23.161], [7.313, 4.459, 23.166], [2.065, 4.442, 23.156], [5.951, 3.026, 16.632], [9.799, 2.702, 24.918], [5.844, 7.949, 24.56], [3.181, 2.694, 23.447], [9.041, 2.88, 16.184], [10.339, 4.531, 13.512], [2.695, 7.98, 16.739], [7.609, 6.157, 17.471], [5.998, 6.331, 12.415], [7.109, 4.258, 15.399], [8.375, 1.0, 16.745], [1.116, 1.662, 15.784], [3.53, 0.973, 19.34], [9.632, 7.931, 17.338], [6.499, 0.841, 13.372], [1.008, 0.868, 19.297], [0.009, 6.17, 14.647], [3.236, 4.331, 16.252], [6.221, 4.379, 19.336], [4.243, 0.693, 16.866], [8.844, 7.941, 19.291], [6.324, 7.969, 19.286], [2.103, 2.521, 17.372], [6.26, 1.01, 19.289], [5.164, 8.636, 14.556], [0.329, 7.826, 15.694], [10.188, 3.856, 17.514], [6.452, 7.484, 16.464]]}, "structure_after_r2SCAN": {"cell_angstrom": [10.5, 10.5, 30.0], "elements": "Si O O O O Si O Si O O O O O O O O Si O O O O Si Si O Si Si Si Si O O O O O O O O O Si O O O Si Si O O O Si O Si Si Si Si O O Si O O O O O O O Si Si O O Si Si O Si O O Hf O O O Hf O O Hf O Hf Hf Hf O O O Hf Hf Hf O O O O O O O O O O O Hf O Hf Hf O O O Hf Hf O Hf O Hf O O O O O Hf Hf O O O O O Hf O O O O Hf Hf O Hf O O O O O O O Hf Hf O O Hg O O Hg Hg Hg O Hg Hg O Hg Hg O Hg O O O O Hg O Hg Hg", "tags": "111110011001101000000000011101110111111111001001100110110110101100000001212111111121211212121212122122221121111111212222212221112212211122221222111111111111111111111111", "positions_angstrom": [[1.549, 9.323, 11.136], [5.917, 4.029, 11.043], [8.619, 10.139, 12.762], [2.394, 7.986, 10.781], [4.102, 0.125, 10.228], [8.188, 0.898, 6.666], [1.486, 5.811, 5.017], [3.886, 0.279, 11.826], [8.168, 5.278, 11.448], [5.612, 6.841, 7.013], [10.018, 4.666, 8.276], [8.235, 3.188, 9.888], [0.111, 3.877, 10.811], [2.063, 1.444, 7.637], [8.723, 9.143, 10.241], [3.98, 1.221, 5.688], [5.26, 0.381, 6.259], [0.76, 6.857, 7.332], [5.217, 0.581, 7.859], [10.128, 4.132, 5.77], [8.543, 2.496, 6.992], [6.962, 6.324, 7.812], [1.515, 7.2, 5.926], [6.756, 0.891, 5.854], [4.861, 9.972, 8.968], [2.384, 6.379, 10.81], [9.732, 2.617, 10.311], [9.289, 1.132, 13.058], [9.312, 0.175, 5.692], [4.092, 1.826, 12.26], [7.853, 5.719, 14.158], [3.906, 5.846, 10.867], [3.102, 7.544, 6.14], [0.187, 8.828, 11.824], [3.288, 2.658, 14.687], [2.438, 10.174, 12.2], [6.248, 9.401, 9.577], [0.821, 4.305, 12.203], [1.398, 10.283, 9.846], [10.405, 1.785, 9.072], [6.761, 5.459, 9.169], [3.401, 3.018, 13.138], [1.259, 4.335, 5.73], [4.125, 8.691, 8.274], [1.694, 5.789, 9.499], [7.865, 5.227, 6.946], [2.407, 1.551, 6.006], [8.347, 7.636, 12.438], [7.603, 6.216, 12.659], [0.943, 5.465, 8.153], [9.067, 4.085, 7.025], [7.728, 9.162, 8.979], [5.012, 10.004, 12.723], [0.387, 9.993, 7.556], [9.071, 8.924, 11.806], [8.035, 2.043, 13.583], [1.448, 0.438, 5.311], [9.691, 1.591, 11.545], [4.303, 4.373, 13.029], [7.754, 7.709, 8.245], [2.004, 3.221, 12.381], [8.077, 10.421, 8.011], [7.321, 4.462, 10.335], [5.014, 5.152, 11.808], [0.643, 8.482, 5.373], [5.111, 9.277, 5.934], [0.287, 9.986, 5.933], [4.492, 8.036, 6.818], [2.027, 2.975, 5.273], [0.948, 0.635, 8.557], [1.867, 4.512, 7.233], [1.514, 5.793, 12.044], [8.306, 9.53, 23.183], [3.284, 4.232, 19.103], [4.426, 9.523, 24.67], [5.85, 2.516, 20.96], [7.248, 2.531, 19.538], [3.317, 2.492, 21.016], [3.412, 7.757, 19.078], [2.152, 6.035, 19.29], [2.477, 5.874, 17.07], [4.769, 7.777, 20.569], [0.472, 0.768, 24.28], [10.002, 0.768, 20.57], [7.191, 0.781, 22.9], [3.321, 6.011, 21.005], [0.757, 4.359, 18.812], [5.723, 0.776, 24.294], [2.098, 9.548, 19.345], [3.064, 6.014, 23.189], [8.623, 0.889, 19.114], [1.617, 9.516, 24.708], [0.651, 6.003, 20.734], [4.426, 6.018, 24.671], [2.51, 9.811, 17.074], [1.618, 6.013, 24.708], [8.576, 4.206, 19.141], [6.871, 6.03, 24.722], [1.621, 2.515, 24.707], [8.587, 6.051, 20.99], [4.476, 4.274, 22.706], [0.474, 7.767, 24.285], [4.472, 0.771, 22.708], [0.473, 4.266, 24.284], [2.085, 2.454, 19.268], [0.595, 2.587, 20.69], [4.429, 2.526, 24.663], [5.827, 6.017, 20.781], [7.271, 5.945, 19.307], [10.043, 7.768, 20.588], [7.585, 9.536, 17.18], [4.734, 0.773, 20.61], [0.044, 0.921, 14.004], [9.962, 4.307, 20.609], [9.719, 0.78, 22.696], [8.578, 2.541, 21.089], [9.723, 7.775, 22.701], [4.476, 7.766, 22.711], [9.676, 9.53, 24.654], [5.723, 4.276, 24.296], [8.309, 6.03, 23.189], [3.326, 9.54, 21.011], [7.194, 7.778, 22.903], [6.872, 2.527, 24.716], [6.869, 9.527, 24.713], [0.631, 9.49, 20.821], [4.679, 4.262, 20.586], [8.589, 9.505, 20.966], [1.945, 0.766, 22.892], [9.677, 6.024, 24.662], [5.756, 1.552, 15.86], [8.307, 2.53, 23.185], [3.062, 9.517, 23.191], [5.856, 9.536, 20.793], [7.307, 9.579, 19.306], [0.93, 7.799, 18.929], [9.721, 4.278, 22.7], [1.95, 7.765, 22.899], [7.194, 4.283, 22.905], [1.946, 4.266, 22.894], [5.789, 2.892, 16.441], [9.679, 2.526, 24.656], [5.725, 7.773, 24.298], [3.062, 2.518, 23.186], [8.86, 2.729, 16.009], [10.384, 4.332, 13.501], [2.538, 7.848, 16.512], [7.464, 5.956, 17.226], [5.98, 6.328, 12.384], [7.003, 4.21, 15.344], [8.246, 0.842, 16.541], [1.018, 1.558, 15.63], [3.413, 0.796, 19.079], [9.544, 7.784, 17.108], [6.387, 0.941, 13.324], [0.884, 0.712, 19.046], [-0.037, 6.049, 14.543], [3.104, 4.214, 16.079], [6.091, 4.202, 19.079], [4.118, 0.573, 16.66], [8.722, 7.768, 19.013], [6.189, 7.795, 19.009], [2.063, 2.355, 17.162], [6.13, 0.837, 19.032], [5.043, 8.662, 14.52], [0.182, 7.803, 15.435], [10.064, 3.684, 17.29], [6.312, 7.451, 16.409]]}, "run_times": ["melt and quench of 2 cells with the learned potential PET-MAD, 64 runs (168 atoms): 2,185 to 7,542 s each on 4 vCPUs (AMD EPYC, Intel Xeon).", "r²SCAN relaxation, 117 runs (168 atoms): 182 to 1,627 s each on 16 vCPUs (AMD EPYC, Intel Xeon).", "HSE06 single point, 3 runs (168 atoms): 560 to 1,955 s each on 16 vCPUs (AMD EPYC, Intel Xeon)."]}